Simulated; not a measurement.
{"formula": "Nb4SnSiC2", "space_group": "P-6m2", "property": "Mössbauer parameters", "of": {"nucleus": "119Sn"}, "method": {"name": "r²SCAN", "program": "dft", "known_error": "In our tests its isomer shifts missed 27 measured ones by 0.12 mm/s on average, and its splittings were typically a quarter off, and too large for tin(II)."}, "notes": ["The parameters are for atoms at rest. Velocities are for the γ ray of 23.87 keV. The splitting has the sign of eQVzz, for the excited level's tabulated quadrupole moment Q of −132 mb (Stone, IAEA, INDC(NDS)-0833, 2021).", "The isomer shift is against CaSnO₃ or SnO₂, from the density at the nucleus by a straight line that is fitted to the measured shifts of 27 sites. How well it ranks similar crystals hasn't been tested.", "Spin–orbit coupling is left out, which can move the gradients at and beside Sn. In our tests it moved some heavy elements' by next to nothing, and Bi's in Bi₂Se₃ by over half.", "The remaining notes are on the crystal's structure and ground state.", "r²SCAN puts grey tin, the reference for Sn, about 0.1 eV per atom too far below white tin, the metal (against the real difference in Mehl et al., arXiv:2010.07168). So a metal's formation energy can be about 0.1 eV too high for each Sn atom, as our fit to measured intermetallics also finds, with a wide scatter. That changes its energy above the hull only where elemental Sn is a competing phase."], "values": {"sites": {"Sn": {"isomer_shift_mm_per_s": 1.97, "quadrupole_splitting_mm_per_s": 2.09, "Vzz_1e21_V_per_m2": -25.2, "asymmetry": 0, "Vzz_axis": "along c"}}}, "structure": {"cell": {"a": 3.245, "c": 13.069}, "sites": [["Nb", "2g", 0, 0, 0.3564], ["Nb", "2h", "1/3", "2/3", 0.1771], ["Sn", "1a", 0, 0, 0], ["Si", "1d", "1/3", "2/3", 0.5], ["C", "2i", "2/3", "1/3", 0.2648]], "relaxed_in": "r²SCAN", "starting_structure": "a calculated one from the Open Quantum Materials Database"}, "ground_state": {"method": "r²SCAN", "program": "dft", "energy_above_hull_meV_per_atom": 85, "magnetic_order": "none"}, "notes_on_the_results": {"notes": ["By Löwdin's projections, Sn's valence shell holds 1.36 s and 2.76 p electrons, of which the p orbital along the axis of Vzz holds 1.14 electrons, and the two across it 0.81 each on average. These counts move charge from anions to cations, so they compare only between sites with like neighbours, and to about 0.03 electron. In our tests such counts followed large changes of a gradient, but not always those of about 10%. In a few test crystals an s electron was worth about +3.6 mm/s of shift, and a p electron −0.4."]}, "run_times": {"this_property": ["r²SCAN single point with electric field gradients (8 atoms, 4,375 k-points): 14 s on 16 vCPUs (AMD EPYC).", "r²SCAN single point with electric field gradients (8 atoms, 2,000 k-points): 15 s on 4 vCPUs (AMD EPYC).", "r²SCAN single point (8 atoms, 900 k-points): 30 s on 4 vCPUs (Intel Xeon).", "Together these used 6.7 vCPU-minutes."]}}